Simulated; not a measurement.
{"formula": "K2MnSn3O8", "space_group": "R3m", "property": "band gap", "method": {"name": "HSE06, without phonons or spin–orbit coupling, but for the values that name the coupling", "program": "dft", "known_error": "In our tests on eight chalcogenides of divalent manganese, HSE06 missed the measured gap by 0.3 eV on average, and was about 1 eV too narrow in the one oxide."}, "notes": ["Whether the gap is direct is judged in the zone of the magnetic cell, which is twice as large as the crystal's primitive cell and folds its bands.", "That is with the moments along c, and is only an estimate, since a magnet's band edges may be other states in the two methods.", "The remaining notes are on the crystal's structure and ground state.", "r²SCAN+U can choose the wrong magnetic order, or give one to a crystal that really has none."], "values": {"band_gap_eV": 2.19, "gap_type": "direct", "least_direct_gap_eV": 2.19, "band_gap_with_spin_orbit_eV": 2.19, "sizes_of_the_largest_moments_within_atomic_spheres_μB": {"Mn": 4.18}}, "structure": {"cell": {"a": 6.365, "c": 19.548}, "sites": [["K", "3a", 0, 0, 0], ["K", "3a", 0, 0, 0.3537], ["Mn", "3a", 0, 0, 0.5187], ["Sn", "9b", 0.1659, 0.8341, 0.8327], ["O", "3a", 0, 0, 0.2218], ["O", "3a", 0, 0, 0.7772], ["O", "9b", 0.16, 0.84, 0.1144], ["O", "9b", 0.1791, 0.8209, 0.5556]], "relaxed_in": "r²SCAN+U (U = 1.7 eV on Mn)", "starting_structure": "a calculated one from the Alexandria database"}, "ground_state": {"method": "r²SCAN+U", "program": "dft", "energy_above_hull_meV_per_atom": 29, "band_gap_eV": 1.28, "band_gap_with_spin_orbit_eV": 1.28, "magnetic_order": "antiferromagnetic"}, "notes_on_the_results": {"notes": ["Spin–orbit coupling doesn't change the gap in r²SCAN+U on this structure, and so is taken not to change HSE06's."]}, "run_times": {"this_property": ["HSE06 single point with band energies (28 atoms, 24 k-points, bands at 4 k-points, spin-polarised): 5.0 min on 16 vCPUs (Intel Xeon)."]}}